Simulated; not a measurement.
{"formula": "Zr3TiN", "space_group": "C2/m", "property": "surface energy and work function", "of": {"face": "(1 1 0)", "terminations": ["N, with Ti at 0.92 Å beneath it as cut", "Zr, with Zr at 0.25 Å, Zr at 0.50 Å and Zr at 0.75 Å beneath it as cut"]}, "method": {"name": "r²SCAN on a slab", "program": "dft", "known_error": "In our r²SCAN tests on four faces of Fe and Ni, work functions were 0.25 to 1.0 eV too low, and Fe's mean surface energy matched measurement; other magnets' are untested."}, "notes": ["The slab was started in the crystal's magnetic order, and no other was tried at the face.", "The surface stress is rough: in our test on one face of a metal, it went from 0.8 to 1.9 N/m with the mesh and the thickness.", "The slab's two sides differ, so its energy and stress are their means, and any pair of numbers is in the order of the terminations.", "The slab is bare and stoichiometric. A learned potential (PET-OMat) chose its cut and starting positions, from which r²SCAN relaxed it, with its middle held. A reconstruction may have been missed, and no other thickness was tried.", "The remaining notes are on the crystal's structure and ground state.", "r²SCAN can give a metal moments that are too large, or that the real one lacks, and can choose the wrong order."], "caution": "The crystal's structure or ground state is in some doubt; see the notes after the results.", "structure": {"cell": {"a": 7.331, "b": 10.107, "c": 6.07, "beta": 124.83}, "sites": [["Zr", "4i", 0.0729, 0, 0.3114], ["Zr", "8j", 0.2488, 0.2243, 0.7525], ["Ti", "4i", 0.4357, 0, 0.1745], ["N", "4i", 0.2581, 0, 0.7589]], "relaxed_in": "r²SCAN", "starting_structure": "a calculated one from the Alexandria database", "slab": {"atoms": 60, "thickness_A": 15.5, "surface_cell": {"a": 6.07, "b": 11.91, "gamma": 80.9}}}, "values": {"mean_surface_energy_J_per_m2": 1.95, "work_function_eV": [3.98, 3.86], "mean_tensile_surface_stress_averaged_over_directions_N_per_m": 1.3, "outer_atoms_move_out_from_slab_middle_A": [{"N": -0.3}, {"Zr": -0.08}]}, "ground_state": {"method": "r²SCAN", "program": "dft", "energy_above_hull_meV_per_atom": 76, "magnetic_order": "antiferromagnetic", "kind_of_order_is_decided_in_this_method": false}, "notes_on_the_results": {"notes": ["The cut breaks 19.6 Zr–Zr (3.13 to 3.70 Å), 16.8 Zr–Ti (3.08 to 3.24 Å) and 8.4 Zr–N (2.21 to 2.27 Å) bonds per nm², for the two new faces together.", "Another cut of this face gives 2.0 J/m², as the mean of its two sides.", "The remaining notes are on the crystal's structure and ground state.", "The magnetic order is undecided, since the lowest states are too close to rank with confidence."]}, "run_times": {"this_property": ["The learned potential PET-OMat, first guess at the structure, which DFT may not use (20 atoms): 10 s on 4 vCPUs (AMD EPYC).", "The learned potential PET-OMat, screening and relaxations of candidate slabs, 3 runs (at most 96 atoms): from 72 s (1 face) to 5.1 min (12 faces) on 16 vCPUs (AMD EPYC), summing to 8.4 min.", "r²SCAN relaxation in a fixed cell, 4 runs (spin-polarised, cell with vacuum): from 7.3 min (40 atoms, 36 k-points, 5 steps) to 27 min (60 atoms, 24 k-points, 9 steps) on 16 vCPUs (AMD EPYC), summing to 54 min.", "r²SCAN single point, 7 runs (spin-polarised): from 91 s (20 atoms, 567 k-points) to 18 min (60 atoms, 45 k-points, cell with vacuum) on 16 vCPUs (AMD EPYC), summing to 53 min.", "Together these used 31 vCPU-hours.", "These runs were for 4 cuts of its faces together."]}}